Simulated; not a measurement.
{"formula": "GdRu2B2", "space_group": "Fddd", "property": "phonon-limited electrical resistivity", "method": {"name": "Harmonic phonons and their coupling to each spin's electrons by linear response in PBEsol, without spin–orbit coupling, and then the Boltzmann equation with the spins held in the ground state's order, whose result our own script scales to the converged plasma energies", "program": "dft", "known_error": "It leaves out magnons and disorder of the spins, and in our tests it gave 0.24 to 0.79 times the measured resistivities of seven magnets that are ordered at 300 K, and Fe's current a polarisation of 21%, against 77% measured in a film (arXiv:2412.20531), but no crystal in those tests has f electrons among its bands."}, "notes": ["The mesh of phonons stands for a supercell 13 Å wide.", "The resistivity that is given without an axis is the inverse of the conductivity's mean over directions, any mean free path is a mean too, and each plasma energy a root mean square.", "The current is shared between the spins by Ziman's formula, as if only phonons scattered, and no collision flipped a spin.", "Magnons and disorder of the spins are left out. They add to the resistivity and mix the two spins' currents, the more so the nearer the ordering temperature is, which isn't calculated here. PBEsol treats the f electrons of Gd as ordinary band electrons, which is wrong where they are nearly localised.", "A magnet's phonons are interpolated plainly, with no correction from the mesh for the Fermi surface, which can put λ a fifth or more off.", "These numbers are for spins that are held in order, which can itself make directions differ. If the real crystal orders only below 300 K, or not at all, then at 300 K its current isn't polarised, and any disordered moments may scatter more than the phonons do.", "It's in PBEsol since we don't run r²SCAN's linear response on magnets.", "The remaining notes are on the crystal's structure and ground state.", "r²SCAN can choose the wrong magnetic order in a metal."], "caution": "Some of these results are doubtful; see the notes after them.", "values": {"resistivity_300K_microohm_cm": 54, "resistivity_by_axis_300K_microohm_cm": {"a": 110, "b": 41, "c": 45}, "current_weighted_mean_free_path_300K_nm": 5.5, "currents_spin_polarisation_towards_the_majority_percent": -26, "largest_size_of_that_polarisation_along_any_direction_percent": 28, "carriers_by_spin": {"majority": {"plasma_energy_eV": 1.9, "states_at_fermi_level_per_eV_per_atom": 0.17, "electron_phonon_coupling_lambda": 0.49, "transport_electron_phonon_coupling": 0.51}, "minority": {"plasma_energy_eV": 2.0, "states_at_fermi_level_per_eV_per_atom": 0.14, "electron_phonon_coupling_lambda": 0.31, "transport_electron_phonon_coupling": 0.35}}}, "structure": {"origin_choice": 2, "cell": {"a": 6.58, "b": 8.953, "c": 9.785}, "sites": [["Gd", "8a", 0.125, 0.125, 0.125], ["Ru", "16g", 0.125, 0.125, 0.487], ["B", "16f", 0.125, 0.4382, 0.125]], "relaxed_in": "r²SCAN", "starting_structure": "a calculated one from the Materials Project"}, "ground_state": {"method": "r²SCAN", "program": "dft", "energy_above_hull_meV_per_atom": 0, "magnetic_order": "ferromagnetic", "kind_of_order_is_decided_in_this_method": false}, "notes_on_the_results": {"notes": ["The values aren't for the structure given, but for the one to which it relaxes again in PBEsol, where its volume is 1.9% smaller. The moments within its atoms' spheres are 3% below the ground state's, and its net moment is 6.99 μB per formula unit, against the ground state's 7.02.", "Any mean free path isn't scaled to the converged plasma energies, and its convergence wasn't checked. With an eighth of the points on the mesh for the Fermi surface, the resistivity differs by up to 2%. For any spin that carries much of the current, the full mesh's density of states is within 3% of the converged one. There were 2 runs, in which the phonons' mesh, the k-points and the Fermi surface's mesh stood for supercells of the following widths. At 11, 33 and 88 Å, some phonons came out imaginary between the calculated wavevectors. The run at 13, 39 and 105 Å gave this result. Since another run had very soft or imaginary phonons, the crystal may be nearly unstable, and the result is rougher than usual.", "The remaining notes are on the crystal's structure and ground state.", "The magnetic order is undecided, since the lowest states are too close to rank with confidence."]}, "run_times": {"this_property": ["PBEsol single point (10 atoms, 4×4×4 k-mesh, spin-polarised): 11 s on 4 vCPUs (Intel Xeon).", "PBEsol single point (10 atoms, 9×9×9 k-mesh, spin-polarised): 11 s on 16 vCPUs (AMD EPYC).", "PBEsol relaxation (10 atoms, 288 k-points, spin-polarised, 6 steps): 7 s on 16 vCPUs (AMD EPYC).", "PBEsol DFPT electron–phonon coupling with its ground state and Boltzmann resistivity, stopped early after an imaginary phonon (10 atoms, 6×6×6 k-mesh, 2×2×2 q-mesh, spin-polarised): 28 min on 60 vCPUs (AMD EPYC).", "PBEsol DFPT electron–phonon coupling with its ground state and Boltzmann resistivity (10 atoms, 432 k-points, 16-point q-mesh, 8,192-point fine k- and q-mesh, spin-polarised): 48 min on 60 vCPUs (AMD EPYC).", "Together these used 77 vCPU-hours."]}}